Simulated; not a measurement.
{"formula": "MgSnTe2", "space_group": "P3m1", "property": "band gap", "method": {"name": "HSE06, without phonons or spin–orbit coupling, but for the values that name the coupling", "program": "dft", "known_error": "In our tests on 150 semiconductors to which it gave 1 to 4 eV, HSE06 missed the measured gap by 0.3 eV on average, and was up to about 1 eV too narrow in ionic ones."}, "notes": ["HSE06's band edges were sought on its k-mesh, at points where the ground state's bands lie at or near their edges, and where its own levels pointed to a narrower gap. So a place that symmetry doesn't fix is usually taken from those bands, and is only rough.", "The change that spin–orbit coupling makes to the gap is from HSE06 made self-consistent with it.", "In our tests on 16 gaps under 4 eV, HSE06 with the coupling was 0.2 eV narrower than measured on average, and it can be 1 eV narrower in an ionic crystal.", "Coordinates of k are in the reciprocal axes of the conventional cell."], "values": {"band_gap_eV": 1.73, "gap_type": "indirect", "valence_top_at": "near k = (0.05, 0.06, 0.48)", "conduction_bottom_at": "A", "least_direct_gap_eV": 1.83, "least_direct_gap_at": "A", "band_gap_with_spin_orbit_eV": 1.53, "least_direct_gap_with_spin_orbit_eV": 1.66}, "structure": {"cell": {"a": 4.5, "c": 7.692}, "sites": [["Mg", "1a", 0, 0, 0], ["Sn", "1b", "1/3", "2/3", 0.4368], ["Te", "1a", 0, 0, 0.6367], ["Te", "1c", "2/3", "1/3", 0.1336]], "relaxed_in": "r²SCAN+rVV10", "starting_structure": "a calculated one from the Alexandria database"}, "ground_state": {"method": "r²SCAN+rVV10", "program": "dft", "energy_above_hull_meV_per_atom": 62, "band_gap_eV": 1.54, "band_gap_with_spin_orbit_eV": 1.35, "magnetic_order": "none"}, "notes_on_the_results": {"notes": ["At their nearest, the two edges' k-points lie 0.15 Å⁻¹ apart."]}, "run_times": {"this_property": ["HSE06 single point with band energies, 2 runs (4 atoms): 14 s (36 k-points, bands at 4 k-points) and 16 s (75 k-points, bands at 6 k-points) on 16 vCPUs (AMD EPYC).", "HSE06+SOC single point with band energies (4 atoms, 36 k-points, bands at 4 k-points): 67 s on 16 vCPUs (AMD EPYC).", "Together these used 26 vCPU-minutes."]}}